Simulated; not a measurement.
{"fragment": "CH3CHCH2", "formula": "C3H6", "face": "ε-TaN(10-11)", "about": "Part of a network of reactions for the thermal atomic layer deposition of TaN on itself. The slab was cut from the crystal at rev-vdW-DF2's lattice (a = 5.210, c = 2.913 Å), and is 9.2 Å thick, with its lowest 58% of atoms held and N outermost. In rev-vdW-DF2 it had the lowest surface energy of 12 endings with the film's own formula, of 4 low-index faces that aren't polar, each in its smallest cell. In rev-vdW-DF2's tests of this slab with Cl, CO and an adatom, a finer k-mesh than the energies' moved an energy of adsorption by up to 0.02 eV (0.7%), a wider cell (where the site was the same) by 0.006 eV (0.3%), and more held layers by 0.03 eV (1.1%), where the percentages are of those energies' mean size. Vibrations are taken on a rigid slab, so by the reduced mass the stretch of a bond to one of its N, other than H's, can be a quarter or more too low. The film is taken to be this form of the crystal, though it may grow in another, or be amorphous.", "method": "Plane-wave PAW DFT. rev-vdW-DF2 made the structures and vibrations, from starts that learned potentials proposed, and r²SCAN+rVV10, optB88-vdW and RPBE are single points on those structures. optB88-vdW is close kin to rev-vdW-DF2, so their agreement shows little, and RPBE has no dispersion, so it binds large fragments too weakly. A star marks what is adsorbed. Each fragment is alone in its cell on a clean face, where a film that grows is crowded and rough. Energies are electronic, with no zero-point energy unless they say so. The slab is Ta48N48, with its lowest 56 atoms held, in a cell of 1.12 nm² by 25 Å, with a dipole correction. Its k-mesh is 2×2 shifted for structures and 3×3 shifted for energies, which are extrapolated from a Gaussian smearing of 0.2 eV. Each energy had a search for lower electronic states. rev-vdW-DF2's also tested for a magnet, and the other methods have spin only where it found one. Free molecules and solids were relaxed in rev-vdW-DF2 too, in cells and meshes of their own, and each method has one cutoff for them and the slab. Atoms count as bonded within 1.22 times the sum of their covalent radii plus 0.1 Å, and hollows of different stacking aren't told apart. Wavenumbers are with the slab held still, so by the reduced mass the stretch of a bond to one of its atoms is too low, by up to about half where that atom is much the lighter.", "search": "The learned potential PET-MAD relaxed 112 starts, which were made by docking it at random sites. It then tried 64 changes to the lowest. Another learned potential relaxed 144 more starts. DFT relaxed 5 of the proposed structures.", "known_errors": ["Against 9 binding energies of H, O and small molecules on Ru, Rh and Ir, derived from measurements, the mean absolute error was 0.33 eV (29% of the mean size) in rev-vdW-DF2, 0.49 (43%) in r²SCAN+rVV10, 0.33 (29%) in optB88-vdW and 0.29 (25%) in RPBE. In rev-vdW-DF2, all of them were too strong. RPBE's error is mostly that of NH₃ and two alkanes, which it binds too weakly or not at all. In rev-vdW-DF2, 7 differences between them of over 0.2 eV (0.61 on average) were 25% off, and 100% had the right sign. So rev-vdW-DF2 missed our pass mark (0.2 eV and 25%, with differences under 50% off and 85% right in sign). Trends between faces are barely tested. No measured case had a halogen, a precursor or a large ligand, or was on Mo or a compound.", "A random 75 early fragments were searched again, about three times as hard and from another seed. In rev-vdW-DF2 that found a state over 0.1 eV lower (3% of a mean formation energy) in 6 of them, by at most 0.8 eV. The larger ones among them had had about 50 to 65 starts on PET-MAD, where later ones have 112."], "adsorption_energy_eV": {"reaction": "CH3CHCH2(g) → CH3CHCH2*", "rev-vdW-DF2": -2.08, "r²SCAN+rVV10": -2.39, "optB88-vdW": -2.04, "RPBE": -0.95, "range": "1.44 eV, 77% of their mean size (0.35 eV without RPBE)", "signs": "agree"}, "formation_energy_eV": {"reaction": "3 CH4(g) → CH3CHCH2* + 3 H2(g)", "rev-vdW-DF2": 0.75, "r²SCAN+rVV10": 0.78, "optB88-vdW": 0.76, "RPBE": 2.09, "range": "1.34 eV, 122% of their mean size (0.03 eV without RPBE)", "signs": "agree"}, "desorption": {"about": "Whole, by detailed balance with an ideal gas, assuming that every collision sticks with no barrier, on 15 sites a nm². It may react sooner. The adsorbate's atoms vibrate harmonically on a rigid slab, with imaginary modes and those under 50 cm⁻¹ raised to that, which understates the entropy of what is loosely bound.", "°C": [200, 300, 400], "rev-vdW-DF2_zero_point_change_on_adsorbing_eV": 0.01, "free_energy_of_adsorption_at_10_Pa_eV": {"rev-vdW-DF2": [-0.74, -0.45, -0.18], "r²SCAN+rVV10": [-1.04, -0.76, -0.48], "optB88-vdW": [-0.7, -0.41, -0.14], "RPBE": [0.4, 0.68, 0.96]}, "log10_rate_constant_per_s": {"rev-vdW-DF2": [-3.7, 0.1, 2.7], "r²SCAN+rVV10": [-7.0, -2.6, 0.4], "optB88-vdW": [-3.3, 0.4, 3.0], "RPBE": [8.3, 10.0, 11.2], "range": [15.3, 12.6, 10.8], "range_without_RPBE": [3.7, 3.0, 2.6]}}, "in_rev-vdW-DF2": {"bonded": "C to 2 Ta (×2); C to 1 Ta; H to 1 Ta", "bonds_to_the_slab_Å": {"C1–Ta(s)": [2.27, 2.46], "C4–Ta(s)": [2.24, 2.69], "C6–Ta(s)": [2.64], "H9–Ta(s)": [2.24]}, "own_bonds_Å": {"C1–H2": 1.1, "C1–H3": 1.1, "C1–C4": 1.51, "C4–H5": 1.1, "C4–C6": 1.52, "C6–H7": 1.1, "C6–H8": 1.1, "C6–H9": 1.13}, "bader_charge_e": -0.8, "bader_charges_e": {"C1": -0.51, "H2": 0.02, "H3": 0.07, "C4": -0.38, "H5": 0.01, "C6": -0.02, "H7": 0.03, "H8": 0.04, "H9": -0.05}, "work_function_eV": {"clean": 4.28, "with_it": 3.88}, "d_band_centre_of_the_bonded_atoms_when_clean_eV": 0.94, "largest_move_of_a_slab_atom_Å": 0.14, "wavenumbers_cm-1": "103 161 229 251 323 386 425 494 594 748 884 894 986 1034 1062 1139 1210 1353 1363 1375 1485 2631 2922 2929 2932 2980 3029", "poses_and_their_eV_above_it_on_the_structures_mesh": [["C to 2 Ta (×2); C to 1 Ta; H to 1 Ta", 0.0], ["C to 2 Ta; C to 1 Ta", 0.12], ["C to 2 Ta (×2); H to 1 Ta (×2)", 0.19], ["C to 2 Ta; C to 1 Ta", 0.21]], "structure_Å": "C1 0.00 0.00 0.95; H2 0.71 0.52 1.60; H3 0.20 -1.08 1.04; C4 -1.46 0.30 1.15; H5 -2.06 -0.54 1.54; C6 -1.73 1.58 1.93; H7 -1.25 1.56 2.93; H8 -2.81 1.77 2.02; H9 -1.30 2.52 1.47; Ta(s) 0.65 -0.97 -1.22; Ta(s) -0.70 1.61 -0.49; Ta(s) -2.83 -0.92 -0.82"}, "run_times": ["a search for a fragment's poses with the learned potential PET-MAD (105 atoms): 557 s on 16 vCPUs (AMD EPYC).", "relaxations with a learned potential, and not DFT (105 atoms): 24 s on one shared H100.", "rev-vdW-DF2 relaxation of a slab, 6 runs (96 to 105 atoms): 72 to 724 s each on 16 vCPUs (AMD EPYC, Intel Xeon).", "rev-vdW-DF2 single point on a slab, with a search for lower electronic states, 3 runs (96 to 105 atoms): 51 to 1,028 s each on 16 vCPUs (AMD EPYC, Intel Xeon).", "r²SCAN+rVV10 single point on a slab, with a search for lower electronic states, 2 runs (96 to 105 atoms): 378 to 514 s each on 16 vCPUs (Intel Xeon).", "optB88-vdW single point on a slab, with a search for lower electronic states, 2 runs (96 to 105 atoms): 78 to 216 s each on 16 vCPUs (AMD EPYC, Intel Xeon).", "RPBE single point on a slab, with a search for lower electronic states, 2 runs (96 to 105 atoms): 79 to 153 s each on 16 vCPUs (AMD EPYC, Intel Xeon).", "rev-vdW-DF2 force constants of an adsorbate by finite differences in the DFT code, 2 runs (105 atoms): 882 to 2,569 s each on 16 vCPUs (Intel Xeon)."]}